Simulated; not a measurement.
{"formula": "Zr4AuGeC2", "space_group": "P-6m2", "property": "Mössbauer parameters", "of": {"nucleus": "197Au"}, "method": {"name": "r²SCAN", "program": "dft", "known_error": "Those of linear gold(I) were 11 to 38% too small, and those of square-planar gold(III) up to 1.9 mm/s off, most of all where the measured one is near zero."}, "notes": ["Spin–orbit coupling is left out, which can move the gradients at and beside Au. In our tests it moved some heavy elements' by next to nothing, and Bi's in Bi₂Se₃ by over half.", "The line was fitted to shifts from −1.47 to +2.45 mm/s, so one outside that range may be further off."], "structure": {"cell": {"a": 3.342, "c": 13.889}, "sites": [["Zr", "2g", 0, 0, 0.3452], ["Zr", "2h", "1/3", "2/3", 0.1608], ["Au", "1a", 0, 0, 0], ["Ge", "1d", "1/3", "2/3", 0.5], ["C", "2i", "2/3", "1/3", 0.254]], "relaxed_in": "r²SCAN", "starting_structure": "a calculated one from the Open Quantum Materials Database"}, "values": {"sites": {"Au": {"isomer_shift_mm_per_s": null, "quadrupole_splitting_mm_per_s": -3.15, "Vzz_1e21_V_per_m2": -29.7, "asymmetry": 0, "Vzz_axis": "along c"}}}, "ground_state": {"method": "r²SCAN", "program": "dft", "energy_above_hull_meV_per_atom": 77, "magnetic_order": "none"}, "notes_on_the_results": {"notes": ["The parameters are for atoms at rest. Velocities are for the γ ray of 77.3 keV. The splitting has the sign of eQVzz, for the ground level's tabulated quadrupole moment Q of +547 mb (Stone, IAEA, INDC(NDS)-0833, 2021).", "At Au the isomer shift comes out as +6.39 mm/s.", "By Löwdin's projections in the DFT code, Au's d orbitals hold 9.60 electrons, and dxy + dx²−y² − (dxz + dyz)/2 − dz² is +0.07, with z along the axis of Vzz. These counts move charge from anions to cations, so they compare only between sites with like neighbours, and to about 0.03 electron. A positive imbalance makes Vzz more positive, but uneven p orbitals, which aren't counted, often outweigh it.", "The isomer shift is against a source in Pt, from the density at the nucleus by a straight line that is fitted to the measured shifts of 12 sites. It misses those by nearly a fifth of their range, so the shift isn't given as a value."]}, "run_times": {"this_property": ["r²SCAN single point with electric field gradients (8 atoms, 3,456 k-points): 1.8 min on 4 vCPUs (Intel Xeon).", "r²SCAN single point with electric field gradients on a coarser k-mesh as a check (8 atoms, 1,805 k-points): 44 s on 4 vCPUs (Intel Xeon).", "r²SCAN single point (8 atoms, 900 k-points): 23 s on 4 vCPUs (AMD EPYC).", "Together these used 12 vCPU-minutes."]}}